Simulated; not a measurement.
{"material": "amorphous SiO₂/largely crystalline HfO₂ with an oxide layer of Sr, at 10.9×10¹⁴ cations/cm²", "family": "thinner and thicker dipole layers between amorphous silica and largely crystalline hafnia", "design": {"dopant": "Sr", "codopant": null, "share": 50, "cations": 12}, "added_cations_1e14_per_cm2": {"Sr": 10.88}, "method": "Learned potentials made this structure. NEP89 quenched the two films, and PET-MAD relaxed them, and then, with every mass set to 25 u, melted the middle of the stack at 5000 K, held it at 3200 K for 4.5 ps, cooled it to 1400 K in 9 ps and then to 100 K, and relaxed it. r²SCAN at 500 eV (PAW, Γ point, dipole correction) then relaxed it for up to 12 steps, towards 0.12 eV/Å. Atoms tagged 0 stayed where the potentials put them, and those tagged 2 moved as one body. The undoped stacks' and crystalline oxides' values were calculated beforehand in the DFT code, with the same PAW files. A threshold shift is the vacuum step of a blank, which is the same stack with a layer of HfO₂, less this stack's. The blank's layer has as many cations as this one. What HSE06 adds to the blank is taken from a blank with eight. No cell was tested for whether bonds still join the silica to the hafnia.", "check_against_measurements": "At this dose the method failed its check. With La, Al and Y, mean shifts from the blank were 0.37 V off, where predicting no shift gives 0.29, though the three came out in the measured order. From the stack with no layer, which wasn't the check's zero, they were 0.20 V off. The measured values were interpolated or scaled from other doses, and the other elements and quantities are unchecked at this one. Measured with Sr alone, in other stacks: the most negative of five caps of unknown dose (Kirsch et al., Applied Physics Letters, 2008), whose shifts were 0.25 to 0.6 V in size (Sivasubramani et al., VLSI Symposium 2007).", "limits": "There is no silicon channel, gate metal or fixed charge, and the layer was put at the interface by hand. The potentials have no explicit long-range electrostatics. PET-MAD's energies favour large dipoles more than r²SCAN's do, so it probably exaggerates differences between layers. The slab's free faces can set its gap. The melt's height is fixed by an assumed volume for each oxide, which the added thickness mostly repeats.", "note": "This is one small glass. Its step scatters from glass to glass by 0.6 to 1.2 V, depending on the layer, so only the mean of many is a prediction. A state's shares are as the DFT code divides it among the atoms, and another division would give other shares.", "zero_of_the_shifts": "The blank only adds HfO₂ to HfO₂, which should shift nothing, yet its vacuum step lies 0.41 ± 0.05 V from that of the stack with no layer, for an unknown cause. So the zero of these shifts is unsure by about that much, and those from the blank were mostly more negative than the measured ones.", "threshold_shift_of_all_cells_V": {"mean": -1.608, "standard_error": 0.092, "cells": 128, "mean_from_the_stack_with_no_layer": -1.198}, "r2SCAN": {"vacuum_step_hafnia_less_silica_eV": 0.776, "slab_gap_eV": 3.26, "highest_filled_state_shares": {"O": 0.95, "Si": 0.0, "Hf": 0.04, "Sr": 0.01}, "lowest_empty_state_shares": {"O": 0.68, "Si": 0.22, "Hf": 0.0, "Sr": 0.09}, "threshold_shift_V": -2.569, "largest_force_left_eV_per_angstrom": 0.074, "dopants": {"Sr": {"effective_coordination_number": 5.17, "oxygen_bond_angstrom": 2.498, "share_of_its_oxygens_on_Si": 0.54, "share_of_its_oxygens_on_Hf": 0.51}}, "Si_O_Si_bridges": 40, "oxygens_on_one_Si": 16, "O_O_bonds": 0}, "structure_from_the_learned_potentials": {"cell_angstrom": [10.5, 10.5, 31.0], "elements": "O O O O O O Si Si Si O O O Si O Si Si Si Si O O O O O Si O O O Si O O Si O O O Si O O O Si O O Si O O O O O Si Si O Si O O O O O Si O O Si O Si O Si Si Si O O Si O O O O Hf Hf O Hf Hf O O Hf O O O Hf O O O O O O O Hf O Hf O O O O O Hf Hf O O O Hf Hf Hf O Hf O Hf O O O Hf O Hf O O O O O Hf O O O O O Hf O O Hf O Hf O O O Hf O O Hf Hf O Sr Sr Sr O Sr Sr Sr O Sr Sr O O Sr Sr O O O O O O Sr O Sr O", "tags": "110011000000110100011000011101011011011011000001000010111000010101010111122221121222212121222121212221222112111121121212212111122212111111112212111111111111111111111111", "positions_angstrom": [[2.962, 0.675, 15.315], [2.907, 5.746, 13.179], [2.245, 6.961, 6.25], [9.739, 0.756, 5.463], [0.559, 6.092, 12.178], [7.101, 9.992, 10.418], [4.377, 3.445, 7.031], [8.325, 4.834, 6.812], [2.793, 5.748, 7.178], [3.972, 4.904, 6.399], [1.731, 2.239, 9.102], [9.006, 8.667, 5.791], [4.124, 9.285, 11.593], [0.655, 1.195, 16.477], [6.05, 4.673, 9.04], [8.347, 3.43, 11.101], [5.438, 9.182, 6.868], [8.047, 7.608, 6.588], [8.058, 1.578, 7.234], [2.763, 5.562, 10.639], [4.15, 7.893, 10.688], [2.16, 9.079, 8.001], [0.265, 2.458, 7.04], [9.608, 6.411, 8.823], [4.755, 3.789, 8.592], [7.197, 4.016, 10.06], [0.12, 9.683, 12.802], [7.569, 2.413, 13.775], [3.973, 8.956, 6.192], [8.828, 4.597, 12.149], [6.451, 1.424, 7.112], [7.635, 2.313, 12.042], [2.565, 9.495, 12.034], [10.213, 9.863, 7.67], [1.592, 5.002, 16.038], [1.487, 3.662, 11.628], [1.187, 9.284, 5.593], [5.437, 5.921, 9.877], [1.977, 5.219, 12.017], [9.506, 5.06, 7.924], [9.181, 6.261, 10.33], [1.989, 0.208, 16.524], [5.422, 9.258, 8.511], [1.712, 4.614, 7.65], [3.032, 2.526, 6.918], [6.487, 8.022, 6.461], [5.645, 2.652, 6.4], [3.862, 6.494, 9.977], [9.346, 2.083, 6.374], [3.34, 6.514, 8.491], [2.411, 8.58, 6.465], [6.914, 4.845, 7.659], [1.655, 9.11, 16.252], [8.411, 7.38, 8.197], [0.61, 9.457, 10.148], [6.86, 0.995, 14.233], [0.894, 2.538, 10.555], [0.404, 7.352, 8.594], [8.251, 6.157, 5.875], [1.647, 2.975, 7.672], [6.047, 0.08, 6.308], [1.081, 10.045, 11.599], [5.942, 1.275, 8.645], [9.442, 6.095, 11.952], [10.173, 9.781, 6.05], [5.811, 10.451, 9.588], [8.738, 3.546, 5.89], [5.161, 9.061, 12.772], [0.667, 8.96, 8.614], [4.516, 0.015, 10.588], [1.109, 1.186, 11.437], [9.133, 2.109, 14.124], [6.882, 6.83, 19.574], [2.026, 4.383, 24.004], [9.023, 4.376, 24.01], [0.274, 0.241, 23.713], [0.279, 6.966, 25.106], [7.168, 8.083, 21.339], [5.576, 9.252, 17.267], [7.277, 5.492, 23.726], [8.795, 0.185, 20.211], [7.277, 0.242, 23.719], [5.528, 5.822, 25.537], [0.258, 2.963, 23.522], [3.775, 1.713, 25.105], [8.898, 6.904, 21.356], [2.024, 0.573, 25.522], [7.513, 9.234, 19.599], [5.523, 3.011, 25.49], [0.219, 9.52, 19.886], [2.034, 8.266, 25.469], [3.793, 8.215, 23.517], [0.27, 1.714, 25.104], [2.002, 6.931, 21.516], [3.784, 6.968, 25.105], [9.042, 4.238, 21.92], [9.03, 8.263, 25.482], [7.293, 4.298, 19.901], [2.03, 5.826, 25.528], [2.017, 3.013, 25.472], [5.529, 9.628, 24.001], [0.266, 7.984, 21.316], [9.026, 0.568, 25.53], [3.778, 0.242, 23.711], [5.534, 8.264, 25.48], [7.471, 2.955, 21.402], [7.04, 7.833, 17.54], [5.529, 4.377, 24.013], [0.178, 6.814, 19.601], [3.745, 2.959, 21.39], [2.011, 3.928, 21.808], [5.535, 5.412, 20.248], [5.52, 0.568, 25.528], [8.933, 9.385, 21.882], [1.965, 9.5, 21.875], [7.273, 1.714, 25.112], [3.641, 1.155, 20.784], [9.025, 9.627, 24.003], [10.17, 4.039, 19.625], [9.032, 5.821, 25.534], [3.783, 2.964, 23.524], [4.06, 6.636, 19.636], [3.781, 5.49, 23.72], [2.051, 0.055, 20.06], [3.442, 9.089, 19.771], [5.575, 3.875, 21.873], [8.677, 6.401, 17.835], [9.016, 3.011, 25.488], [7.271, 2.961, 23.527], [2.027, 9.632, 23.997], [5.525, 9.292, 21.781], [0.275, 5.489, 23.72], [3.75, 7.907, 21.363], [1.091, 1.898, 19.998], [0.158, 3.054, 21.378], [4.111, 3.972, 19.763], [9.215, 1.694, 21.556], [6.139, 6.519, 16.377], [0.028, 2.651, 18.02], [5.52, 6.692, 21.78], [0.273, 8.214, 23.52], [7.281, 6.968, 25.112], [8.882, 5.718, 19.682], [7.283, 8.212, 23.522], [5.079, 10.14, 14.994], [6.932, 7.657, 10.801], [8.584, 0.802, 16.265], [7.041, 1.364, 20.357], [5.349, 0.056, 19.39], [1.108, 2.058, 14.152], [1.362, 7.652, 14.213], [9.063, 3.184, 16.952], [4.549, 5.012, 14.953], [3.614, 7.947, 17.617], [1.29, 4.177, 17.43], [0.298, 5.88, 15.518], [2.037, 5.297, 19.514], [8.404, 5.115, 15.767], [2.19, 3.917, 15.0], [8.607, 7.267, 12.606], [6.811, 3.709, 14.331], [8.37, 8.867, 16.516], [2.586, 0.293, 18.042], [9.764, 2.866, 10.383], [8.257, 10.252, 12.579], [9.356, 1.01, 18.536], [10.363, 8.14, 17.614], [2.766, 6.127, 16.322]]}, "structure_after_r2SCAN": {"cell_angstrom": [10.5, 10.5, 31.0], "elements": "O O O O O O Si Si Si O O O Si O Si Si Si Si O O O O O Si O O O Si O O Si O O O Si O O O Si O O Si O O O O O Si Si O Si O O O O O Si O O Si O Si O Si Si Si O O Si O O O O Hf Hf O Hf Hf O O Hf O O O Hf O O O O O O O Hf O Hf O O O O O Hf Hf O O O Hf Hf Hf O Hf O Hf O O O Hf O Hf O O O O O Hf O O O O O Hf O O Hf O Hf O O O Hf O O Hf Hf O Sr Sr Sr O Sr Sr Sr O Sr Sr O O Sr Sr O O O O O O Sr O Sr O", "tags": "110011000000110100011000011101011011011011000001000010111000010101010111122221121222212121222121212221222112111121121212212111122212111111112212111111111111111111111111", "positions_angstrom": [[2.627, 0.304, 15.217], [2.804, 5.652, 13.206], [2.245, 6.961, 6.25], [9.739, 0.756, 5.463], [0.576, 6.054, 12.005], [7.096, 9.907, 10.427], [4.377, 3.445, 7.031], [8.325, 4.834, 6.812], [2.793, 5.748, 7.178], [3.972, 4.904, 6.399], [1.731, 2.239, 9.102], [9.006, 8.667, 5.791], [4.091, 9.273, 11.543], [0.301, 0.985, 16.309], [6.05, 4.673, 9.04], [8.326, 3.358, 11.033], [5.438, 9.182, 6.868], [8.047, 7.608, 6.588], [8.058, 1.578, 7.234], [2.878, 5.439, 10.657], [4.065, 7.882, 10.646], [2.16, 9.079, 8.001], [0.265, 2.458, 7.04], [9.608, 6.411, 8.823], [4.755, 3.789, 8.592], [7.19, 4.004, 10.024], [0.079, 9.638, 12.781], [7.352, 2.328, 13.621], [3.973, 8.956, 6.192], [8.871, 4.483, 12.081], [6.451, 1.424, 7.112], [7.528, 2.245, 11.893], [2.56, 9.532, 12.008], [10.213, 9.863, 7.67], [1.407, 4.637, 15.862], [1.439, 3.618, 11.574], [1.187, 9.284, 5.593], [5.46, 5.939, 9.867], [1.968, 5.147, 11.976], [9.506, 5.06, 7.924], [9.128, 6.258, 10.319], [1.59, -0.052, 16.412], [5.422, 9.258, 8.511], [1.712, 4.614, 7.65], [3.032, 2.526, 6.918], [6.487, 8.022, 6.461], [5.645, 2.652, 6.4], [3.873, 6.458, 9.97], [9.346, 2.083, 6.374], [3.34, 6.514, 8.491], [2.411, 8.58, 6.465], [6.914, 4.845, 7.659], [1.161, 8.863, 16.203], [8.411, 7.38, 8.197], [0.602, 9.436, 10.141], [6.56, 0.959, 14.052], [0.856, 2.495, 10.529], [0.404, 7.352, 8.594], [8.251, 6.157, 5.875], [1.647, 2.975, 7.672], [6.047, 0.08, 6.308], [1.055, 10.012, 11.601], [5.942, 1.275, 8.645], [9.454, 5.993, 11.917], [10.173, 9.781, 6.05], [5.834, 10.427, 9.591], [8.738, 3.546, 5.89], [5.154, 8.951, 12.684], [0.667, 8.96, 8.614], [4.526, 0.012, 10.574], [1.042, 1.15, 11.416], [8.897, 1.921, 13.991], [6.507, 6.626, 19.374], [1.633, 4.144, 23.859], [8.63, 4.138, 23.865], [-0.119, 0.003, 23.568], [-0.114, 6.728, 24.961], [6.792, 7.863, 21.194], [5.138, 9.05, 17.174], [6.884, 5.253, 23.58], [8.412, -0.002, 20.105], [6.884, 0.004, 23.574], [5.135, 5.584, 25.392], [-0.135, 2.725, 23.376], [3.382, 1.475, 24.96], [8.523, 6.688, 21.168], [1.631, 0.335, 25.378], [7.179, 9.021, 19.417], [5.13, 2.772, 25.345], [-0.165, 9.372, 19.858], [1.641, 8.028, 25.324], [3.4, 7.977, 23.372], [-0.123, 1.476, 24.96], [1.618, 6.702, 21.364], [3.391, 6.73, 24.96], [8.656, 4.033, 21.768], [8.637, 8.025, 25.338], [6.943, 4.115, 19.742], [1.637, 5.588, 25.384], [1.624, 2.774, 25.326], [5.136, 9.39, 23.856], [-0.097, 7.768, 21.196], [8.633, 0.33, 25.385], [3.386, 0.004, 23.566], [5.141, 8.026, 25.335], [7.087, 2.769, 21.255], [6.644, 7.67, 17.365], [5.136, 4.139, 23.868], [-0.189, 6.687, 19.412], [3.36, 2.781, 21.243], [1.628, 3.739, 21.657], [5.164, 5.202, 20.077], [5.128, 0.33, 25.383], [8.506, 9.174, 21.736], [1.589, 9.268, 21.747], [6.88, 1.476, 24.967], [3.262, 0.964, 20.675], [8.632, 9.389, 23.858], [9.824, 3.876, 19.463], [8.639, 5.582, 25.389], [3.39, 2.725, 23.379], [3.681, 6.436, 19.484], [3.388, 5.252, 23.575], [1.685, -0.135, 19.98], [3.049, 8.892, 19.666], [5.193, 3.675, 21.706], [8.362, 6.337, 17.63], [8.624, 2.773, 25.343], [6.878, 2.723, 23.382], [1.634, 9.394, 23.852], [5.149, 9.068, 21.605], [-0.118, 5.25, 23.574], [3.375, 7.673, 21.235], [0.707, 1.715, 19.859], [-0.226, 2.886, 21.249], [3.736, 3.762, 19.593], [8.835, 1.514, 21.396], [5.803, 6.356, 16.193], [-0.317, 2.415, 17.936], [5.162, 6.465, 21.617], [-0.12, 7.975, 23.375], [6.888, 6.73, 24.967], [8.521, 5.562, 19.47], [6.89, 7.974, 23.377], [4.86, 9.987, 14.937], [6.79, 7.6, 11.177], [8.183, 0.718, 16.15], [6.677, 1.19, 20.173], [4.978, -0.168, 19.312], [0.91, 1.885, 14.105], [1.076, 7.356, 14.287], [8.692, 2.991, 16.906], [4.387, 4.808, 14.939], [3.154, 7.783, 17.531], [0.976, 3.855, 17.241], [0.112, 5.272, 15.074], [1.651, 5.111, 19.325], [8.24, 4.946, 15.629], [2.249, 3.575, 14.975], [8.651, 7.106, 12.7], [6.661, 3.67, 14.13], [7.866, 8.792, 16.274], [2.143, 0.046, 17.938], [9.728, 2.787, 10.297], [8.247, 10.271, 12.59], [9.058, 0.686, 18.366], [9.81, 8.362, 17.688], [2.387, 5.908, 16.224]]}, "run_times": ["melt and quench of 2 cells with the learned potential PET-MAD, 64 runs (168 atoms): 3,206 to 5,577 s each on 4 vCPUs (AMD EPYC, Intel Xeon).", "r²SCAN relaxation, 128 runs (168 atoms): 98 to 1,326 s each on 16 vCPUs (AMD EPYC, Intel Xeon).", "HSE06 single point, 4 runs (168 atoms): 426 to 1,154 s each on 16 vCPUs (AMD EPYC, Intel Xeon)."]}